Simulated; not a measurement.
{"formula": "Ag", "space_group": "Fm-3m", "property": "relaxed structure and ground state", "method": {"name": "PBE+D3", "program": "dft", "in_general": "The crystal is relaxed with density functional theory in a plane-wave PAW code, using PBE+D3, with spin. That is PBE, a GGA functional, with the D3(BJ) correction for dispersion forces. DFT starts from a learned potential's guess (PET-MAD or PET-OMat) where that lies near the starting structure, and from the starting structure too where the guess goes far. A few collinear magnetic orders are tried wherever a moment survives, and the relaxation keeps the starting symmetry unless such an order lowers it. All this is at 0 K, for perfectly ordered crystals, without zero-point energy, spin–orbit coupling or a Hubbard U."}, "values": {"volume_Å3_per_atom": 16.89, "density_g_per_cm3": 10.6, "formation_energy_eV_per_atom": 0.0, "band_gap_eV": 0.0, "magnetic_order": "none"}, "structure": {"cell": {"a": 4.073}, "sites": [["Ag", "4a", 0, 0, 0]], "relaxed_in": "PBE+D3", "starting_structure": "a measured one from the Crystallography Open Database", "before_relaxation": {"space_group": "Fm-3m", "cell": {"a": 4.086}, "sites": [["Ag", "4a", 0, 0, 0]]}}, "measured": ["Measured at 293 K: a = 4.086 Å (Suh et al., Journal of Materials Science, 1988; COD 9013045). The relaxed volume is 0.9% smaller."], "notes_on_the_results": {"notes": ["Relaxed Ag: space group Fm-3m, 1 atom in the primitive cell, 16.89 Å³ per atom, 10.60 g/cm³", "Neighbours: Ag has 12 Ag at 2.88 Å [cuboctahedron].", "Formation energy: 0.000 eV per atom, from fcc Ag (space group Fm-3m).", "Magnetism: no moments. No lower state came from starting with parallel spins.", "Band gap (PBE+D3): none, so it is a metal. The density of states at the Fermi level, averaged over about 0.1 eV, is 0.26 per eV per atom."]}, "run_times": {"this_calculation": ["PBE+D3 single point, 3 runs (1 atom): from 1 s (8×8×8 k-mesh, spin-polarised) to 2 s (15×15×15 k-mesh, spin-polarised, light settings) on 4 vCPUs (AMD EPYC), summing to 4 s.", "PBE+D3 relaxation, 2 runs (1 atom): 3 s (17×17×17 k-mesh, 5 steps) and 4 s (23×23×23 k-mesh, 4 steps) on 4 vCPUs (AMD EPYC).", "PBE+D3 single point with band energies (1 atom, 14×14×14 k-mesh, bands at 376 k-points): 1 s on 4 vCPUs (AMD EPYC).", "s-dftd3, D3 dispersion energies at several volumes (1 atom): 1 s on 4 vCPUs (Intel Xeon).", "Together these used 52 vCPU-seconds."]}}